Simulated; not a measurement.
{"formula": "Fe4Rh2Ir3", "space_group": "C2/m", "property": "altermagnetism and spin splitting", "method": {"name": "r²SCAN", "program": "dft", "known_error": "Its classing of a given order agreed with a second analysis for all 137 antiferromagnets in our tests, so it is as sure as the calculated order and structure."}, "notes": ["The values leave out spin–orbit coupling.", "The remaining notes are on the crystal's structure and ground state.", "r²SCAN puts the magnetic metals Cr, Fe and Co too low in energy beside many of their compounds, so one that has been made can seem unstable, most of all where that element is among its competing phases.", "r²SCAN can give a metal moments that are too large, or that the real one lacks, and can choose the wrong order."], "structure": {"cell": {"a": 8.142, "b": 3.836, "c": 7.901, "beta": 103.97}, "sites": [["Fe", "4i", 0.0063, 0, 0.3346], ["Fe", "4i", 0.3368, 0, 0.1099], ["Rh", "4i", 0.3286, 0, 0.779], ["Ir", "2a", 0, 0, 0], ["Ir", "4i", 0.3359, 0, 0.4397]], "relaxed_in": "r²SCAN", "starting_structure": "a calculated one from the Alexandria database"}, "values": {"is_altermagnet": false, "largest_spin_moment_within_a_sphere_μB": 3.2}, "ground_state": {"method": "r²SCAN", "program": "dft", "energy_above_hull_meV_per_atom": 76, "magnetic_order": "antiferromagnetic"}, "notes_on_the_results": {"notes": ["In the calculated order, spins are parallel out to 2.64 Å, and opposed in all of the Fe2–Fe2 pairs at 2.74 Å and in all of the Fe1–Fe2 pairs at 2.75 Å. An element's sites are numbered as they come in the structure. The real crystal's pattern can be another.", "It isn't an altermagnet, since a translation takes one spin's atoms to the other's, which makes the two spins' bands the same at every k-point. None of the orders that were searched is one."]}}